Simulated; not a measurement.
{"formula": "CaSn2S4", "space_group": "Ama2", "property": "effective masses", "method": {"name": "r²SCAN+rVV10 without spin–orbit coupling or phonons, as the bare bands' conductivity masses, averaged over each edge's carriers at 300 K", "program": "The DFT code and BoltzTraP2 26.3.1", "known_error": "In our tests against HSE06 with spin–orbit coupling, r²SCAN's mean masses were 8% off for the electrons of 12 semiconductors and 13% off for the holes of nine, which were mostly too light."}, "notes": ["A carrier's mass is the harmonic mean over directions.", "The distance to the next band is the least at one k-point, among the states within 0.1 eV of the edge.", "Coordinates of k are in the reciprocal axes of the conventional cell.", "The remaining notes are on the crystal's structure and ground state.", "The gap in r²SCAN+rVV10 is typically 20 to 30% too narrow, by our tests."], "values": {"electron_mass_mₑ": 0.49, "electron_masses_by_direction_mₑ": {"along b": 0.31, "along c": 0.69, "along a": 0.74}, "electron_density_of_states_mass_mₑ": 0.9, "effective_density_of_conduction_states_at_300_K_per_cm3": 2.1e+19, "conduction_bottom_at": "zone-boundary point k = (0, 0.5, 0.5)", "distance_to_the_next_conduction_band_eV": 0.59, "hole_mass_mₑ": 0.64, "hole_masses_by_direction_mₑ": {"along c": 0.62, "along a": 0.63, "along b": 0.69}, "hole_density_of_states_mass_mₑ": 0.63, "effective_density_of_valence_states_at_300_K_per_cm3": 1.3e+19, "valence_top_at": "zone-boundary point k = (0, 1, 0)", "distance_to_the_next_valence_band_eV": 0.71}, "structure": {"cell": {"a": 9.545, "b": 9.908, "c": 7.206}, "sites": [["Ca", "4a", 0, 0, 0], ["Sn", "4b", 0.25, 0.192, 0.4576], ["Sn", "4b", 0.25, 0.279, 0.9694], ["S", "4b", 0.25, 0.0643, 0.8044], ["S", "4b", 0.25, 0.4686, 0.7623], ["S", "8c", 0.0452, 0.2679, 0.1585]], "relaxed_in": "r²SCAN+rVV10", "starting_structure": "a calculated one from the Open Quantum Materials Database"}, "ground_state": {"method": "r²SCAN+rVV10", "program": "dft", "energy_above_hull_meV_per_atom": 81, "magnetic_order": "none"}, "run_times": {"this_property": ["r²SCAN+rVV10 single point with band energies, 6 runs (14 atoms, 32 k-points): from 9 s (bands at 32 k-points) to 32 s (bands at 320 k-points) on 16 vCPUs (AMD EPYC), summing to 2.3 min.", "BoltzTraP2, band interpolation and Boltzmann transport (14 atoms, 3 bands, 647 irreducible k-points): 13 s on 4 vCPUs (AMD EPYC).", "Together these used 38 vCPU-minutes."]}}